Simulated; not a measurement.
{"material": "amorphous Ge₄₅Sb₁₈Se₃₇", "nominal_atomic_percent": {"Ge": 45.0, "Sb": 18.0, "Se": 37.0}, "how_its_cells_were_made": "A learned potential (a NEP) cooled 6 melts of about 100 atoms (starting temperature 1200 K) at 0.7 K/ps, under 0.3 GPa, and another, PET-MAD, annealed them. VASP, in r²SCAN+rVV10 without spin, then relaxed each glass's atoms and volume at 0 K. The melts were cooled under a load, which was chosen to bring six trial glasses near their measured densities. So fast a quench leaves more disorder than a real glass has, and the composition may really crystallise or unmix.", "cell": "Number 6 of 6. One cell's values scatter about the glass's.", "atoms_in_the_cell": {"Ge": 45, "Sb": 18, "Se": 37}, "structure": {"method": "A learned potential's quench, last relaxed in r²SCAN+rVV10 by our DFT code.", "cubic_cell_side_angstrom": 13.939, "positions_angstrom": {"Ge": [[10.63, 1.42, 9.12], [4.38, 4.24, 4.26], [6.02, 5.67, 1.01], [13.66, 8.79, 11.19], [0.92, 0.05, 3.16], [10.03, 6.75, 2.85], [2.26, 1.06, 13.68], [11.1, 10.76, 3.38], [10.71, 0.97, 11.59], [5.58, 3.24, 0.62], [4.35, 12.72, 1.89], [2.33, 0.03, 10.87], [3.99, 10.43, 8.98], [13.11, 0.17, 12.03], [8.37, 0.71, 12.54], [0.4, 5.7, 12.32], [4.72, 3.25, 10.64], [12.98, 8.22, 2.32], [3.72, 3.0, 12.92], [0.7, 12.77, 13.64], [12.87, 5.66, 5.71], [7.69, 1.32, 2.94], [11.63, 3.29, 2.71], [0.73, 9.13, 8.91], [5.17, 12.74, 9.66], [9.3, 10.71, 13.83], [9.09, 7.84, 10.03], [6.72, 11.13, 11.49], [4.57, 6.46, 13.09], [7.74, 2.08, 0.58], [1.92, 2.01, 2.05], [4.54, 9.37, 6.73], [8.08, 11.05, 8.06], [4.42, 10.88, 12.86], [9.11, 4.72, 8.09], [0.59, 3.15, 10.11], [3.46, 8.6, 12.46], [0.66, 5.49, 3.93], [10.75, 9.83, 9.88], [12.59, 1.04, 5.81], [12.18, 6.81, 8.23], [7.74, 3.35, 4.49], [10.98, 4.94, 4.36], [4.29, 2.46, 2.61], [11.46, 1.04, 3.57]], "Sb": [[1.33, 7.31, 6.99], [12.02, 3.75, 8.94], [1.58, 7.79, 2.94], [0.11, 4.0, 1.75], [2.98, 2.77, 8.6], [5.36, 0.33, 3.87], [7.66, 6.12, 4.55], [5.73, 5.76, 10.72], [7.45, 11.08, 4.47], [9.82, 3.73, 0.73], [5.11, 6.65, 3.35], [5.77, 3.15, 6.31], [8.48, 6.27, 0.13], [11.05, 3.62, 12.07], [1.05, 9.57, 5.17], [13.69, 3.27, 6.74], [6.62, 1.23, 10.48], [13.73, 2.77, 12.7]], "Se": [[7.72, 9.18, 12.65], [6.8, 5.45, 7.08], [9.47, 11.01, 6.11], [12.18, 6.92, 11.09], [11.35, 13.77, 7.46], [7.56, 12.57, 13.5], [12.76, 13.73, 1.99], [1.75, 11.17, 8.31], [9.77, 3.37, 5.85], [2.1, 12.06, 2.38], [2.7, 5.05, 13.74], [0.58, 13.58, 5.47], [3.31, 0.2, 8.36], [11.9, 6.48, 1.12], [6.66, 8.91, 5.62], [1.1, 8.32, 13.13], [8.26, 1.78, 8.54], [2.09, 11.63, 11.91], [3.88, 7.07, 6.85], [9.39, 13.78, 3.69], [7.88, 4.8, 11.88], [12.36, 9.49, 7.96], [12.15, 10.57, 11.68], [3.45, 8.28, 10.1], [7.15, 9.09, 9.07], [1.52, 5.42, 10.16], [4.49, 13.89, 13.75], [2.27, 4.33, 5.3], [8.83, 10.04, 2.42], [0.1, 13.93, 9.84], [9.82, 7.09, 7.56], [11.46, 8.32, 4.26], [6.37, 12.58, 7.5], [9.55, 11.93, 9.72], [3.45, 10.5, 4.96], [12.59, 10.33, 1.42], [4.95, 10.5, 1.31]]}}, "density": {"method": "The volume that VASP's r²SCAN+rVV10 gave after the learned potential's quench.", "known_error": "It was about 4% under the measured density in 32 chalcogenide glasses and films.", "g_per_cm3": 5.14}, "thermal_conductivity": {"method": "Calculated by the harmonic theory of Allen and Feldman, in r²SCAN+rVV10 without spin, by our plane-wave PAW DFT code. That relaxed the cell's atoms again at its volume, to 0.003 eV/Å, and found its force constants by perturbation theory, at 300 eV and Γ. They were interpolated to 4×4×4 wavevectors, with the long-ranged forces of the Born charges. A mode's diffusivity sums its couplings to the others by the heat flux, and we gave that sum's delta function a Gaussian's standard deviation of 0.41 meV, which is four spacings of the lower half of the modes. The modes have Bose–Einstein statistics, and the structure is frozen at every temperature. Anharmonicity, the long free paths of sound waves, any electrons' heat and a film's interfaces are left out.", "known_error": "It usually reads low, and it failed its check on changes. For about 35 chalcogenide glasses and films at room temperature, it gave a median of about 0.75 of the measured value, and 0.6 to 1.15 for eight in ten. Most bulk selenides read about 0.7, as did Ge₂Sb₂Te₅, the best-measured film, while one laboratory's films and two Te-rich glasses mostly read high. It followed the changes among bulk Ge–Ga–Se glasses, but among like tellurides it did worse than assuming none. Other temperatures are unchecked, and many such glasses soften or crystallise below 600 K.", "at_300_k_w_per_m_k": 0.187, "along_x_y_and_z_at_300_k_w_per_m_k": [0.225, 0.165, 0.17], "by_temperature_w_per_m_k": {"100 K": 0.167, "150 K": 0.178, "200 K": 0.183, "250 K": 0.185, "300 K": 0.187, "400 K": 0.188, "500 K": 0.188, "600 K": 0.189}}, "dielectric_response": {"method": "Perturbation theory in r²SCAN+rVV10 by our DFT code, on one shifted k-point, with the ions' part from the harmonic modes at Γ. One soft mode can dominate that part in a cell.", "known_error": "These weren't checked against measurements, and defect levels in a quenched cell's gap can inflate them. In 99 chalcogenide cells the electronic constant was a median 6% above that of a method in VASP, and the static one 9%. In this cell, the program warned that the k-points may be too few for this response.", "electronic_dielectric_constant": 16.3, "static_dielectric_constant": 27.3, "mean_born_charges_e": {"Ge": 1.6, "Sb": 0.53, "Se": -2.2}}, "run_times": ["r²SCAN+rVV10 relaxation, perturbation theory with a field and Allen–Feldman sums in our DFT code (100 atoms): 1,050 s on 16 vCPUs (AMD EPYC)."]}